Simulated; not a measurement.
{"formula": "K3Y2ScSe6", "space_group": "C2/m", "property": "relaxed structure and formation energy", "method": {"name": "r²SCAN+rVV10", "program": "dft"}, "notes": ["A learned potential took the relaxation's first steps, and DFT finished it. No distortion of lower symmetry was looked for, except any that an order of spins or orbitals brings, so the crystal may be unstable against one.", "The hull is built from a list of measured and predicted phases of these elements, in the same method. Most of those were relaxed by a learned potential and then loosely by DFT, which in a few left the potential's cell as it was.", "In our tests the cohesive energies of 22 transition metals missed by 0.4 eV per atom on average, and a compound carries its elements' errors in proportion.", "A label such as K1 counts that element's sites, in the structure's order.", "The formation energy is relative to bcc K, hcp Y (ferromagnetic in r²SCAN+rVV10, unlike the real metal; the moments lower that metal by about 40 meV per Y atom), hcp Sc (ferromagnetic in r²SCAN+rVV10, unlike the real metal; the moments lower that metal by about 40 meV per Sc atom) and trigonal Se.", "Our list of phases has no other structure of this formula, so none was compared.", "The gap in r²SCAN+rVV10 is typically 20 to 30% too narrow, by our tests."], "values": {"formation_energy_eV_per_atom": -1.997, "energy_above_hull_meV_per_atom": 7, "cohesive_energy_eV_per_atom": 4.65, "band_gap_eV": 2.06, "gap_is_direct": false, "least_direct_gap_eV": 2.59, "density_g_per_cm3": 4.08, "volume_Å3_per_atom": 27.61, "magnetic_order": "none", "dimensions_of_bonding": 3, "is_polar": false, "nearest_neighbours_Å": {"Sc–Se": 2.76, "Y–Se": 2.87, "K–Se": 3.23}, "neighbours": {"K1": "6 Se (4 at 3.23 and 2 at 3.32 Å) [KSe₆ octahedron, angles 76 to 104°]", "K2": "6 Se (2 at 3.23, 2 at 3.25 and 2 at 3.30 Å) [KSe₆ octahedron, angles 76 to 103°]", "Y": "6 Se at 2.87 Å [YSe₆ octahedron, angles 84 to 94°]", "Sc": "6 Se at 2.76 Å [ScSe₆ octahedron]", "Se1": "1 Sc at 2.76 Å, 2 Y at 2.87 Å and 3 K (2 at 3.25 and 1 at 3.32 Å)", "Se2": "1 Sc at 2.76 Å, 2 Y at 2.87 Å and 3 K (2 at 3.23 and 1 at 3.30 Å)"}, "lowest_mixture_of_other_formulas": [{"formula": "KYSe2", "space_group": "R-3m", "share_of_atoms": 0.667, "formation_energy_eV_per_atom": -2.06, "structure_is_by_analogy": true}, {"formula": "KScSe2", "space_group": "R-3m", "share_of_atoms": 0.333, "formation_energy_eV_per_atom": -1.891, "structure_is_by_analogy": true}], "energy_above_that_mixture_meV_per_atom": 7}, "structure": {"cell": {"a": 7.122, "b": 12.336, "c": 7.907, "beta": 107.5}, "sites": [["K", "2a", 0, 0, 0], ["K", "4g", 0, 0.3306, 0], ["Y", "4h", 0, 0.1664, 0.5], ["Sc", "2d", 0, 0.5, 0.5], ["Se", "4i", 0.2469, 0, 0.7049], ["Se", "8j", 0.2288, 0.3392, 0.7041]], "relaxed_in": "r²SCAN+rVV10", "before_relaxation": {"source": "a calculated one from the Alexandria database", "space_group": "C2/m", "cell": {"a": 7.189, "b": 12.452, "c": 8.032, "beta": 107.38}, "sites": [["K", "2a", 0, 0, 0], ["K", "4g", 0, 0.3311, 0], ["Y", "4h", 0, 0.1664, 0.5], ["Sc", "2d", 0, 0.5, 0.5], ["Se", "4i", 0.2462, 0, 0.7022], ["Se", "8j", 0.2279, 0.3392, 0.7017]]}}, "notes_on_the_results": {"notes": ["Through its 6 Se, Y shares edges with 3 Y and 3 Sc. Through its 6 Se, Sc shares edges with 6 Y. That count leaves out K.", "No moments survive from a start with parallel spins.", "The band gap is indirect, from Γ to the zone-boundary point k = (0, 1, 0). The least direct gap lies at a point near k = (0, 0.84, 0). Here k is in the reciprocal axes of the conventional cell."], "on_the_method": {"known_error": "On compounds with a large volume per atom in our tests, it missed measured formation enthalpies by 0.06 eV per atom and volumes by 1.7% on average. Its competing phases and elements may have used any of our builds. Put on one zero, their energies agreed within 0.13 meV per atom in nine of ten, but about one magnetic run in fifty ended in another state."}}, "run_times": {"relaxation_and_ground_state": ["The learned potential PET-MAD, first guess at the structure, which DFT may not use (12 atoms): 10 s on 4 vCPUs (AMD EPYC).", "r²SCAN+rVV10 single point (12 atoms, 30 k-points, spin-polarised): 33 s on 4 vCPUs (Intel Xeon).", "r²SCAN+rVV10 single point (12 atoms, 120 k-points): 9 s on 16 vCPUs (AMD EPYC).", "r²SCAN+rVV10 relaxation (12 atoms, 30 k-points, 5 steps): 11 s on 16 vCPUs (AMD EPYC).", "r²SCAN+rVV10 single point with band energies (12 atoms, 30 k-points, bands at 76 k-points): 9 s on 16 vCPUs (AMD EPYC).", "r²SCAN+rVV10 single point with band energies, 2 runs (12 atoms, 30 k-points): 13 s (bands at 10 k-points) and 14 s (bands at 18 k-points) on 4 vCPUs (Intel Xeon).", "Together these used 12 vCPU-minutes."]}}